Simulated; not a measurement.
{"formula": "Tm2MoO6", "space_group": "C2/c", "property": "band gap under pressure", "method": {"name": "r²SCAN, from cells of slightly less and more volume with the shape and atoms relaxed, at 0 K", "program": "our DFT code", "known_error": "In our tests of r²SCAN on nine mostly stiff crystals without moments, the gap's dE/d ln V was on average 1.0 eV from the measured one and its dE/dP 7 meV per GPa, though a soft crystal's error per GPa can be many times that; none of those tests used our PAW files with 4f in the core."}, "notes": ["With 4f held in the core, the band edges are those of the other electrons, and the real crystal may have a 4f level between them.", "The remaining notes are on the crystal's structure and ground state.", "Tm is calculated as trivalent, with its 4f electrons held in the core, so their moment and levels are left out. Its PAW file is pslibrary's, regenerated with an added f projector that was set by agreement with VASP.", "Tm's empty 4f level may really lie below the conduction band, and narrow the gap.", "The gap in r²SCAN is usually too narrow, unless a real 4f level lies inside it."], "values": {"gap_slope_with_pressure_meV_per_GPa": -21.5, "gap_slope_with_log_volume_eV": 2.96, "least_direct_gap_slope_with_log_volume_eV": 3.05, "hydrostatic_bulk_modulus_GPa": 137}, "structure": {"cell": {"a": 16.176, "b": 10.855, "c": 5.262, "beta": 108.46}, "sites": [["Tm", "4e", 0, 0.1061, 0.25], ["Tm", "4e", 0, 0.6371, 0.25], ["Tm", "8f", 0.1666, 0.1163, 0.877], ["Mo", "8f", 0.1549, 0.3602, 0.4374], ["O", "8f", 0.0713, 0.2343, 0.5812], ["O", "8f", 0.0794, 0.4699, 0.4875], ["O", "8f", 0.0911, 0.0193, 0.0787], ["O", "8f", 0.1057, 0.2798, 0.1258], ["O", "8f", 0.2286, 0.2956, 0.7444], ["O", "8f", 0.2378, 0.4492, 0.362]], "relaxed_in": "r²SCAN", "starting_structure": "a measured one from the Crystallography Open Database"}, "ground_state": {"method": "r²SCAN", "program": "our DFT code", "energy_above_hull_meV_per_atom": 0, "band_gap_eV": 2.23, "magnetic_order_without_4f_moments": "none"}, "notes_on_the_results": {"notes": ["With 2% less and more volume (steps of 0.02 in ln V), and the shape and atoms relaxed, the pressure changes by +2.88 and −2.61 GPa, which is a bulk modulus of 137 GPa. Each 1% of volume changes a by 0.38%, b by 0.37% and c by 0.31%, and the angles too.", "The r²SCAN gap changes by −57 meV when squeezed and by +62 meV when stretched, so dE/d ln V is 2.96 eV and dE/dP is −21.5 meV per GPa.", "The least direct gap changes by −59 meV when squeezed and by +63 meV when stretched, so its dE/d ln V is 3.05 eV and its dE/dP is −22.2 meV per GPa."]}, "run_times": {"this_property": ["Our DFT code, r²SCAN relaxation in a fixed cell, 7 runs (36 atoms, 105 k-points): from 66 s (3 steps) to 2.6 min (6 steps) on 16 vCPUs (Intel Xeon), summing to 13 min.", "Our DFT code, r²SCAN single point with band energies, 3 runs (36 atoms, bands at 51 k-points): from 22 s (24 k-points) to 29 s (30 k-points) on 16 vCPUs (Intel Xeon), summing to 76 s.", "Together these used 3.8 vCPU-hours."]}}